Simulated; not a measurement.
{"formula": "Pd5Pt2Au", "space_group": "C2/m", "property": "Bader charges", "method": {"name": "r²SCAN, with Bader's analysis of the density", "program": "our DFT code", "known_error": "In our tests on over 100 crystals, our DFT code's and VASP's mean charges of an element differed by 0.01 e in the median, and by about 0.3 e at most, in perchlorates, where our DFT code's match a calculation with all the electrons."}, "notes": ["Sites are numbered by element in the order of the structure's list, and are given only where an element's atoms differ by 0.05 e or more.", "A Bader charge is not an oxidation state: in a salt it's usually smaller, and in an alloy it also counts how the atoms share the space.", "Our own script averages the atoms' charges, and gives any maximum of the density on a bond between two like atoms of a non-metal or metalloid to those atoms.", "Electrons between the atoms, as in an electride, count as an atom's unless the density has a maximum there.", "The values leave out spin–orbit coupling."], "caution": "The crystal's structure or ground state is in some doubt; see the notes after the results.", "values": {"mean_charges_e": {"Pd": 0.09, "Pt": -0.18, "Au": -0.1}, "charges_of_unlike_sites_e": {"Pd1": 0.05, "Pd2": 0.11, "Pd3": 0.1}, "mean_basin_volumes_Å3": {"Pd": 14.6, "Pt": 17.1, "Au": 16.7}}, "structure": {"cell": {"a": 7.31, "b": 4.697, "c": 7.319, "beta": 100.08}, "sites": [["Pd", "2a", 0, 0, 0], ["Pd", "4i", 0.1245, 0, 0.3726], ["Pd", "4i", 0.3747, 0, 0.1231], ["Pt", "4i", 0.2488, 0, 0.7531], ["Au", "2d", 0, 0.5, 0.5]], "relaxed_in": "r²SCAN", "starting_structure": "a calculated one from the Alexandria database"}, "ground_state": {"method": "r²SCAN", "program": "our DFT code", "energy_above_hull_meV_per_atom": 81, "magnetic_order": "ferromagnetic", "kind_of_order_is_decided_in_this_method": false}, "notes_on_the_results": {"notes": ["The remaining notes are on the crystal's structure and ground state.", "The magnetic order is undecided, since the lowest states are too close to rank with confidence. DFT often gives a metal weak moments that the real one lacks, so this one's may not be real.", "Spin–orbit coupling takes the ground state's largest spin moment from 0.28 to 0.07 μB."]}, "run_times": {"this_property": ["Our DFT code, r²SCAN single point with Bader charges (8 atoms, 768 k-points, spin-polarised): 50 s on 16 vCPUs (AMD EPYC)."]}}